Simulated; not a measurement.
{"formula": "Tl2AlPu3O12", "space_group": "C2/m", "property": "effective masses", "method": {"name": "r²SCAN without spin–orbit coupling or phonons, as the bare bands' conductivity masses, averaged over each edge's carriers at 300 K", "program": "The DFT code and BoltzTraP2 26.3.1"}, "notes": ["A carrier's mass is the harmonic mean over directions.", "The distance to the next band is the least at one k-point, among the states within 0.1 eV of the edge.", "A density-of-states mass is that of one band with both spins which would hold as many carriers.", "The moments are held in their order, which a real crystal may have lost at 300 K. Another order, even of nearly the same energy, can halve or double a heavy mass.", "Values are capped at 50 mₑ. A heavier mass is only rough, and the interpolation's noise can make it far too light.", "In reality an actinide's 5f bands are much changed by spin–orbit coupling and by correlation, which are left out, so the figures for any edge that is made of them are only a rough guide.", "Coordinates of k are in the reciprocal axes of the conventional cell.", "The remaining notes are on the crystal's structure and ground state.", "A partly filled 5f shell has several states in r²SCAN, and a calculation can end in one that is up to 0.1 eV per atom above the lowest, with another gap and another ranking of the magnetic orders. An order of the 5f electrons can distort a crystal far more here than it really does: in our tests it strained a cubic one by 3.5%.", "r²SCAN puts the filled 5f levels of plutonium too high and the empty ones too low, so the real gap may be much wider than r²SCAN's, as it was by 1.5 to 2 eV in our tests of three dioxides.", "With spin–orbit coupling a gap in r²SCAN is usually too narrow, so it needn't be nearer the real one than the gap without.", "r²SCAN can choose the wrong magnetic order, or give one to a crystal that really has none."], "caution": "Some of these results are doubtful; see the notes after them.", "structure": {"cell": {"a": 12.101, "b": 7.765, "c": 7.312, "beta": 119.87}, "sites": [["Tl", "4i", 0.3246, 0, 0.5142], ["Al", "2a", 0, 0, 0], ["Pu", "2c", 0, 0, 0.5], ["Pu", "4e", 0.25, 0.25, 0], ["O", "4i", 0.0538, 0, 0.2871], ["O", "4i", 0.3242, 0, 0.0764], ["O", "8j", 0.1234, 0.1755, 0.0585], ["O", "8j", 0.131, 0.1826, 0.6609]], "relaxed_in": "r²SCAN", "starting_structure": "a calculated one from the Alexandria database"}, "values": {"electron_mass_mₑ": 5.4, "electron_masses_by_direction_mₑ": {"at 24° from [101]": 3.9, "along b": 5.5, "at 7° from [10−1]": 8.8}, "electron_density_of_states_mass_mₑ": 2.7, "effective_density_of_conduction_states_at_300_K_per_cm3": 1.1e+20, "conduction_bottom_at": "Γ", "distance_to_the_next_conduction_band_of_its_spin_eV": 0.06, "distance_to_the_conduction_bottom_of_the_other_spin_eV": 0.22, "hole_mass_mₑ": 28, "hole_masses_by_direction_mₑ": {"at 23° from the normal to the ab plane": 18, "along b": 26, "along [10−1]": "over 50"}, "hole_density_of_states_mass_mₑ": 16, "effective_density_of_valence_states_at_300_K_per_cm3": 1.6e+21, "valence_top_at": "near k = (0.54, 0.51, −0.28)", "distance_to_the_next_valence_band_of_its_spin_eV": 0.01, "distance_to_the_valence_top_of_the_other_spin_eV": 0.46}, "ground_state": {"method": "r²SCAN", "program": "dft", "energy_above_hull_meV_per_atom": 150, "magnetic_order": "ferrimagnetic", "kind_of_order_is_decided_in_this_method": false}, "notes_on_the_results": {"notes": ["The valence band comes within 0.02 eV of its top at Γ too.", "Holes, whose edge lies at a point near k = (0.54, 0.51, −0.28): 18.2 mₑ at 23° from the normal to the ab plane, 25.5 along b and 90 along [10−1], with a harmonic mean of 28.5. Their band comes within 0.02 eV of that edge at Γ, where the gap counts as direct. Their density-of-states mass, that of one band with both spins which would hold as many carriers as all their valleys do, is 16.0 mₑ. At the edge's own wavevector, the next band of its spin lies 0.09 eV lower. Among the states within 0.1 eV of the edge, that vertical distance falls to about 0.01 eV. The other spin's edge lies about 0.46 eV lower.", "The gap of these bands, 1.01 eV, is well under HSE06's, 2.39, so their edges may be other states than the real ones, or have other shapes.", "The remaining notes are on the crystal's structure and ground state.", "The crystal's relaxation moved far from the starting structure.", "The crystal's relaxation began in space group R-3m with 18 atoms in the primitive cell, and didn't keep that symmetry.", "The ground state's moments on plutonium are the spins alone, without the orbital moments that spin–orbit coupling brings. The real moments on plutonium, and their order, may be quite different, or they may vanish.", "Against the structure on which the magnetic orders were first compared, the lowest one's relaxation strains the crystal by up to 1.2% and shifts atoms by up to 0.73 Å."], "on_the_method": {"known_error": "We have no test on magnets or on bands as narrow as its electrons' and holes', whose masses depend strongly on the functional, and whose real carriers often hop as small polarons."}}, "run_times": {"this_property": ["r²SCAN single point with band energies, 5 runs (18 atoms, 135 k-points, spin-polarised): from 25 s (bands at 1 k-point) to 2.6 min (bands at 176 k-points) on 16 vCPUs, summing to 8.2 min.", "BoltzTraP2, band interpolation and Boltzmann transport (18 atoms, 12 bands, 195 irreducible k-points): 5 s on 4 vCPUs (AMD EPYC).", "Together these used 2.2 vCPU-hours."]}}